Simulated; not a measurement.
{"formula": "BeSiAs2", "space_group": "I-42d", "property": "point defect", "of": {"defect": "As on Si's site"}, "method": {"name": "r²SCAN supercell at one k-point, searched from several starting structures in PBEsol, corrected for its size, and set against HSE06's band edges", "program": "VASP 6.6.1, with our DFT code for the band edges and the permittivity, and pydefect 0.10.1 for the correction", "known_error": "This sort of defect wasn't checked systematically, but donors' levels deeper than 0.1 eV were 0.4 eV from measured ones on average, and anion vacancies' 0.6 eV; formation energies were 0.5 eV off for Schottky and Frenkel pairs, nearly all in halides, and a like calculation of neutral oxygen vacancies was 0.8 eV off."}, "notes": ["Charges from +1 to −1 were calculated, in a supercell of 48 atoms whose images lie 10.0 Å apart. There, at one mean-value k-point, away from Γ, VASP relaxed seven defect structures with PBEsol, and then, with r²SCAN, the best at each charge that the defect held. A relaxation stops, often at its first step in the second functional, once it is predicted to gain under 4 meV more in the first or 8 meV in the second, and that gain is counted. One that runs out of steps may have up to 50 meV left. The size correction (after Kumagai and Oba) uses a static permittivity of 10.5 to 10.8 by axis.", "Only the nearest neighbours are listed, so longer bonds may be left out.", "The remaining notes are on the crystal's structure and ground state.", "The gap in r²SCAN is typically 20 to 30% too narrow, by our tests."], "caution": "Some of these results are doubtful; see the notes after them.", "values": {"host_band_gap_eV": 1.66, "stable_charges": [1, 0, -1], "transition_levels": [{"charges": "+1/0", "above_valence_band_eV": 1.06, "below_conduction_band_eV": 0.6}, {"charges": "0/-1", "above_valence_band_eV": 1.51, "below_conduction_band_eV": 0.14}], "formation_energy_with_fermi_level_at_valence_band_top_eV": {"+1": -0.01, "0": 1.05, "-1": 2.56}, "formation_energy_with_fermi_level_in_mid_gap_eV": 0.82, "growth_for_these_energies": {"favours_the_defect": "most", "chemical_potentials_from_elements_at_0_K_eV": {"As": 0.0, "Si": -0.47}, "in_equilibrium_with": ["elemental As", "solid BeAs₂ (structure by analogy)"]}, "opposite_growth": {"chemical_potentials_from_elements_at_0_K_eV": {"As": -0.59, "Si": 0.0}, "in_equilibrium_with": ["elemental Be", "elemental Si"], "adds_to_formation_energy_eV": 1.06}, "unpaired_electrons": {"+1": 0, "0": 1, "-1": 0}, "capture_of_a_carrier": {"charge_before": 0, "captures": "hole", "zero_phonon_line_eV": 1.06, "relaxation_energy_eV": 0.13, "mean_phonon_energy_meV": 36, "huang_rhys_factor": 3.6, "classical_barrier_to_nonradiative_capture_eV": 1.65, "emission_peak_if_radiative_eV": 0.93, "emission_width_at_300_K_eV": 0.21}}, "structure": {"cell": {"a": 5.334, "c": 10.646}, "sites": [["Be", "4a", 0, 0, 0], ["Si", "4b", 0, 0, 0.5], ["As", "8d", 0.2331, 0.25, 0.125]], "relaxed_in": "r²SCAN", "starting_structure": "a calculated one from the Materials Project"}, "ground_state": {"method": "r²SCAN", "program": "our DFT code", "energy_above_hull_meV_per_atom": 0, "magnetic_order": "none"}, "notes_on_the_results": {"notes": ["Aligned by the mean electrostatic potential, HSE06's valence-band top lies 0.24 eV below r²SCAN's, and its conduction-band bottom 0.10 eV above r²SCAN's, whose gap is 1.32 eV with the supercell's settings. Unless it is said below, a deep level stays put while those edges move, so its depth changes by that edge's shift.", "At a charge of +1, it has 4 As at 2.45 Å, where Si had 4 As at 2.36 Å. At a charge of 0, with one unpaired electron and 76% of the atoms' spin on five As, it has 4 As at 2.50 Å, where Si had 4 As at 2.36 Å. At a charge of −1, it has 4 As at 2.52 to 2.56 Å, where Si had 4 As at 2.36 Å.", "At a charge of 0 the defect can capture a hole from the valence-band top, which frees 1.06 eV. The atoms then move, by 1.4 amu^½ Å in mass-weighted distance, and give 0.13 eV to phonons, so the emission peaks at 0.93 eV. By the forces that set off that motion, the phonons' mean energy is 36 meV, and so the Huang–Rhys factor is 3.6. That makes the band 0.16 eV wide at half its height in the cold, and 0.21 eV at 300 K. The two states' parabolas cross 1.7 eV up, which is the classical barrier to capture without light. Any error in HSE06's gap passes into these energies. Stiff modes rule the phonons' mean energy, so the Huang–Rhys factor is a lower bound. In our tests in GaN, this method's emission peaks were 0.15 to 0.9 eV too low.", "These further numbers aren't settled. At a charge of 0 the search for a trapped electron found one that is bound by 0.71 eV, but only 18% of it lies on its leading atom. The distortion that traps the electron costs 0.15 eV, so that its light would peak at 0.80 eV.", "With the Fermi level less than 0.01 eV above the valence-band top its energy is below zero, so it would form until it had pushed the Fermi level back."]}, "run_times": {"this_property": ["Our DFT code, r²SCAN single point (8 atoms, 75 k-points): 7 s on 4 vCPUs (AMD EPYC).", "Our DFT code, HSE06 single point with band energies (8 atoms, 5×5×5 k-mesh, bands at 2 k-points): 38 s on 16 vCPUs (AMD EPYC).", "Our DFT code, r²SCAN single point with band energies (8 atoms, 147 k-points, bands at 4 k-points): 8 s on 4 vCPUs (AMD EPYC).", "Our DFT code, r²SCAN DFPT Γ-point phonons, permittivity and Born charges with their ground state (8 atoms, 147 k-points, further k-points of its own for the field's response): 25 s on 16 vCPUs (AMD EPYC).", "pydefect, finite-size charge corrections, 15 runs: 2 to 3 s each on 4 vCPUs, summing to 36 s.", "Its runs, timed or not, include those on the perfect crystal, and any on an element, but not those behind its hull of competing phases."]}}